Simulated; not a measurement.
{"property": "core-level binding energies and their shifts (XPS)", "surface": "bare NiSi(010), in the setting Pnma, whose b is the shortest axis", "species": "AlHMe2 (hydridodimethylaluminium), adsorbed whole. 1 of its H is bonded to 1 Si of the surface; its Al is bonded to 1 Si of the surface.", "structure_from": "r²SCAN+rVV10 in our DFT code relaxed it, after a search with a learned potential. It's the lowest structure found in which the adsorbate stays whole, but the search also met a lower product of a reaction. In that functional it lies at -2.20 eV from the clean slab and the free adsorbate.", "series": ["Core levels after adsorption of compounds of Al on bare NiSi(010), in the setting Pnma, whose b is the shortest axis, changing the ligands", "Core levels after adsorption of AlHMe2 on bare silicides and aluminides, changing the compound"], "slab": "The slab was cut from the bulk crystal, with 5 atomic layers. The lowest 2 are held at the bulk's places. Here its cell has 40 Ni, 40 Si, Al, 7 H and 2 C in all, on 1.13 nm², which makes 0.89 of the added species per nm². This five-layer slab takes a (1×2) distortion of up to 0.5 Å, which is calculated and not a measured one, and an adsorbate can change it. The clean face is metastable, as a rearranged form of a slab of 80 atoms lies about 0.1 eV lower in r²SCAN+rVV10.", "definition": "A binding energy is the energy that takes one electron out of that atom's core shell, with the other electrons relaxed and the nuclei held, as in the main line of an X-ray photoelectron spectrum (XPS). It counts from the Fermi level. For a shift from a gas, the clean face's work function is added. A shift is this line less the other, so that a positive one is a higher binding energy. Its initial-state part is the change in the depth of the shell's Kohn–Sham level without a hole, and its final-state part is the rest, which is negative where the hole is better screened. Satellites, multiplets and vibrations are left out.", "method": "Plane-wave PAW DFT in VASP 6.6.1, in r²SCAN, RPBE and PBEsol, all on that one structure, with a cutoff of 450 eV, real-space projectors, Gaussian smearing of 0.15 eV, a shifted 3×3 mesh, and the Coulomb kernel cut off across the vacuum. The PAW files are Ni, Si_GW, Al_GW, H and C. Each energy is the difference of two self-consistent total energies, with and without the hole (ΔSCF). The hole is spherical and has no spin, and the rest of the core is frozen. The runs have no spin. The electron goes to the Fermi level. Our own classical correction, for a charge and its mirror image with the calculated dipole, takes out the repulsion of the hole's periodic images. Charges are Bader's, from critic2, and count the hole's own. They're only a rough guide to a shift, since a hole makes its atom's basin swell, and the border between two atoms of one element moves easily. So a species' gain of Bader electrons overstates what the hole draws from the slab, most of all where its atom is bonded to the surface. A bond here is a distance within about 0.4 Å of the sum of two covalent radii. For H that is 0.3 Å, but one of the species' that bridges to the surface stays bonded until it's about a fifth further off than in the free molecule.", "scale": "The calculation gives only differences, so each functional is made to match one measured line of each element, which no shift depends on: Al 2p3/2 at 72.7 eV from the Fermi level in aluminium (as given by Preobrajenski et al., 2021); C 1s at 290.84 eV in CH4 gas (as given by Wang and Chong, 2025); Si 2p3/2 at 107.1 eV in SiH4 gas (our estimate from the 107.3 eV that Ozaki et al., 2016 give for Si 2p, which we take for the doublet's centre); Ni 2p3/2 at 852.8 eV from the Fermi level in NiAl (as given by Hsu et al., 1988).", "known_errors": "Our lab check was on faces of metals, clean and with atoms or small molecules. r²SCAN missed 19 measured shifts of the substrate's own top atoms by 0.07 eV on average, or 20% of their mean size (RPBE by 0.06 eV and PBEsol by 0.06 eV), and by 0.1 at most, and had the right sign in 15 of the 15 of 0.2 eV or more. It missed 34 binding energies by 0.20 eV on average, or 0.05% (RPBE by 0.26 eV and PBEsol by 0.27 eV), and by 0.7 at most. In a change of those from one species or surface to another it missed by 0.29 eV, or 23% of the changes' mean size. That met our own marks. It had no case like this one, with such a species on this sort of substrate, so these values' errors may be larger. The scale of Al and Ni is set in a metallic crystal, and carries over to other materials less well. On such scales r²SCAN's binding energies of gases were off from measurements by -0.1 to +0.1 eV for Sn, -1.2 to -0.3 eV for Ti, -1.1 to -0.3 eV for Cr, +0.3 to +0.4 eV for Fe and +0.2 to +0.9 eV for Co (at most 0.3%), and no other element was tested. A distance between such a line and another element's has that error too, and shifts between like compounds should be surer. On the molecules by which we chose the PAW files, r²SCAN's shifts differed on average from those of all-electron PySCF, whose whole core relaxes, by 0.15 eV for Al (6%; 6 molecules; 0.09 eV in the final-state part alone), 0.05 eV for C (1%; 10 molecules; 0.03 eV in the final-state part alone), 0.18 eV for Si (7%; 6 molecules; 0.11 eV in the final-state part alone) and 0.08 eV for Ni (8%; 3 molecules; 0.23 eV in the final-state part alone). In tests on Al, Cu or Ru, a line moved by 0.02 eV on average and 0.07 at most with the holes twice as far apart, at the same coverage (6 holes, in PBEsol); by 0.01 eV on average and 0.02 at most with a finer k-mesh (6 holes, in PBEsol); by 0.04 eV on average and 0.14 at most with a cutoff of 600 eV and exact projectors (6 holes, in r²SCAN). At the top of a tall species the holes' distance moved one by 0.11 eV. No thicker slab of a metal was tested. No shift of a surface species from a free molecule was checked against measurements, and such a one also has the error of the face's vacuum level. The lines are for this coverage, and include the field of the species in the other cells. In three PBEsol tests outside metals, a quarter of the coverage moved a line by 0.14 to 0.37 eV, or 14 to 27% of the species' change to the vacuum level. A line also depends on its structure: bonds 0.02 Å shorter moved one molecule's Hf 4f by 0.22 eV.", "doubts_on_the_structure": ["It counts as whole, but has 1 Al–H bond stretched by over 18%, and so has gone part of the way to a reaction."], "substrate": {"about": "Its own lines are of a hole in a supercell of 96 atoms of the bulk crystal, at the slab's calculated lattice. The scales' crystals have lattices of their own, so even a pure metal's line can differ a little from the one that sets its scale.", "binding_energy_eV": {"Ni 2p3/2": {"r²SCAN": 853.74, "RPBE": 853.68, "PBEsol": 853.66}, "Si 2p3/2": {"r²SCAN": 99.57, "RPBE": 99.68, "PBEsol": 99.77}}, "clean_face's_work_function_eV": {"r²SCAN": 4.72, "RPBE": 4.54, "PBEsol": 4.73}, "work_function_with_the_species_in_r²SCAN_eV": 4.6}, "lines": [{"line": "Al 2p3/2", "atom": "Al1", "which_is": "Al in AlHMe2, bonded to H and 2 C, and to Si of the surface", "atoms_like_it_with_itself": 1, "bond_lengths_ang": {"H": [1.91], "C": [1.96, 1.96], "surface Si": [2.49]}, "height_over_the_clean_face's_outermost_heavy_atom_ang": 2.3, "binding_energy_eV": {"r²SCAN": 72.55, "RPBE": 72.58, "PBEsol": 72.54}, "shifts": [{"from": "free AlHMe2's Al bonded to H and 2 C", "eV": {"r²SCAN": -2.53, "RPBE": -2.63, "PBEsol": -2.5}, "initial-state_part_in_r²SCAN_eV": 0.5, "final-state_part_in_r²SCAN_eV": -3.03}], "in_r²SCAN": {"bader_charge_without_and_with_the_hole_e": [2.15, 1.46], "species'_gain_of_bader_electrons_with_the_hole": 1.24, "correction_for_the_hole's_images_already_included_eV": -0.03}}, {"line": "C 1s", "atom": "C2", "which_is": "C in AlHMe2, bonded to 3 H and Al", "atoms_like_it_with_itself": 2, "bond_lengths_ang": {"H": [1.09, 1.09, 1.1], "Al": [1.96]}, "height_over_the_clean_face's_outermost_heavy_atom_ang": 3.3, "binding_energy_eV": {"r²SCAN": 283.19, "RPBE": 283.28, "PBEsol": 283.28}, "shifts": [{"from": "free AlHMe2's C bonded to 3 H and Al", "eV": {"r²SCAN": -1.74, "RPBE": -1.83, "PBEsol": -1.74}, "initial-state_part_in_r²SCAN_eV": 0.3, "final-state_part_in_r²SCAN_eV": -2.04}], "in_r²SCAN": {"bader_charge_without_and_with_the_hole_e": [-0.62, -1.35], "species'_gain_of_bader_electrons_with_the_hole": 0.38, "range_of_the_like_atoms'_initial-state_shifts_from_this_one_eV": [0.0, 0.08], "correction_for_the_hole's_images_already_included_eV": -0.15}}, {"line": "Si 2p3/2", "atom": "Si3", "which_is": "surface Si bonded to 4 Ni and Si, and to Al of the species", "atoms_like_it_with_itself": 1, "bond_lengths_ang": {"Ni": [2.27, 2.42, 2.43, 2.45], "Si": [2.47], "species Al": [2.49]}, "height_over_the_clean_face's_outermost_heavy_atom_ang": 0.1, "binding_energy_eV": {"r²SCAN": 98.71, "RPBE": 98.86, "PBEsol": 99.0}, "shifts": [{"from": "the substrate's own line", "eV": {"r²SCAN": -0.85, "RPBE": -0.82, "PBEsol": -0.77}, "initial-state_part_in_r²SCAN_eV": -0.74, "final-state_part_in_r²SCAN_eV": -0.11}], "in_r²SCAN": {"bader_charge_without_and_with_the_hole_e": [-0.26, -0.91], "correction_for_the_hole's_images_already_included_eV": 0.0}}, {"line": "Si 2p3/2", "atom": "Si4", "which_is": "surface Si bonded to H, 4 Ni and Si", "atoms_like_it_with_itself": 1, "bond_lengths_ang": {"H": [1.55], "Ni": [2.26, 2.36, 2.42, 2.43], "Si": [2.46]}, "height_over_the_clean_face's_outermost_heavy_atom_ang": 0.1, "binding_energy_eV": {"r²SCAN": 99.46, "RPBE": 99.54, "PBEsol": 99.64}, "shifts": [{"from": "the substrate's own line", "eV": {"r²SCAN": -0.1, "RPBE": -0.13, "PBEsol": -0.12}, "initial-state_part_in_r²SCAN_eV": -0.19, "final-state_part_in_r²SCAN_eV": 0.09}], "in_r²SCAN": {"bader_charge_without_and_with_the_hole_e": [0.73, -0.12], "correction_for_the_hole's_images_already_included_eV": 0.0}}], "agreement_of_the_functionals": {"shifts_whose_sign_they_agree_on": 4, "shifts_whose_sign_they_disagree_on": 0, "their_mean_span": "0.08 eV, or 6% of the shifts' mean size"}, "clean_face's_top_atoms'_binding_energies_in_r²SCAN_eV": ["Si bonded to 4 Ni and Si, 0.0 Å deep: 98.99", "Si bonded to 5 Ni, 0.0 Å deep: 99.49", "Si bonded to 6 Ni and Si, 1.7 Å deep: 99.35"], "structure": {"about": "In Å, with z along the outward normal. The atoms with lines are numbered, and the rest of the species and the slab's nearest atoms follow.", "cell_ang": [[10.179, 0.0, 0.0], [0.0, 11.095, 0.0], [0.0, 0.0, 21.0]], "atoms": ["Al1 0.00 0.00 0.00", "C2 -1.16 1.22 0.99", "Si3 0.75 1.03 -2.14", "Si4 -1.79 -1.59 -2.19", "H -1.42 -1.00 -0.80", "H -1.84 1.78 0.34", "H -0.56 1.97 1.53", "H -1.78 0.70 1.73", "C 0.99 -1.51 0.76", "H 2.03 -1.27 0.96", "H 0.54 -1.87 1.69", "H 1.00 -2.37 0.06", "Ni -3.48 -3.08 -2.29", "Ni -0.95 2.53 -2.26", "Ni -3.37 -0.57 -3.62", "Ni 1.61 3.27 -2.35", "Ni -0.93 -3.84 -2.39", "Ni -0.82 0.03 -3.72", "Ni 1.71 -0.59 -3.69", "Si 0.06 -2.18 -3.69", "Si 2.57 1.62 -3.69", "Ni 1.57 -3.08 -2.28", "Si 0.05 3.46 -3.96", "Si -2.51 -4.07 -3.98", "Si -1.77 -1.11 -5.48", "Si 0.79 0.54 -5.48", "Si 3.29 -1.67 -2.32", "Ni -3.45 3.26 -2.38", "Si -4.96 -2.20 -3.73", "Si -2.41 1.65 -3.72"]}, "run_times": ["the ground state of a slab in VASP, in PBEsol and then RPBE and then r²SCAN (90 atoms): 979 s on 16 vCPUs (AMD EPYC).", "a core hole of a slab in VASP, in PBEsol and then RPBE and then r²SCAN, 4 runs (90 atoms): 1,031 to 1,683 s each on 16 vCPUs (AMD EPYC, Intel Xeon)."]}